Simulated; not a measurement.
{"film": "amorphous In–Zn oxide (In:Zn = 1:1)", "defect": "one added H", "series": "Added H atoms in amorphous In–Zn oxide (In:Zn = 1:1), from site to site", "method": "Plane-wave PAW DFT in our DFT code, at the one k-point (¼, ¼, ¼) and at the film's own fixed lattice. r²SCAN found the structures, with the middle of a smooth cutoff at 330 eV in the searches and then at 540 eV. HSE06, DD-PBE0 and HISS are single points at those structures, at 510 eV. DD-PBE0 has 1/ε∞ = 0.248 of exact exchange, by the film's calculated ε∞, and HISS is a double range-separated hybrid. An even number of electrons was relaxed without spin, and then tested for a lower magnetic state in r²SCAN, but in the hybrids only at saddles with a narrow gap. \"HSE06, relaxed\" is no single point, but has each structure converged again in HSE06. At each charge DFT relaxed starting structures about the site, and for a full shell that stayed there a learned potential proposed more. The lowest form at the site was taken, which needn't be the lowest in the cell. Where hops were searched, it then settled, step by step, into any lower minimum that it reaches with its electrons kept, either over less than 0.2 eV or, if that minimum is no hop away, by a way no higher than its lowest hop. Values are for the settled form unless they say otherwise. H was searched throughout one sphere, of radius 3.5 Å about an O, so its forms lie at different places. At +1 it's a hydroxyl. At −1 it was searched as H⁻ on metal, and separately as a hydroxyl beside two electrons that metals trap within 4.2 Å of the H, and a level takes the lower of those in each method unless it says otherwise. That second search mostly began by drawing two metals together as the O between them made way. It had no learned potential, hops or settling, so how fast its form arises is unknown, and charge 0 wasn't started from it. A formation energy has the Fermi level at the conduction edge, counts O from ½O₂ and H from ½H₂ at rest, and has Kumagai and Oba's correction for a charge's images. A level (q/q′) is the Fermi level at which those charges tie. Levels are counted from the same method's conduction edge in the perfect cell, with its atoms at rest, so a negative one is in the gap and a positive one in the band. That edge is at Γ, from a 2×2×2 mesh. Electrons that spread over more than a quarter of the atoms are the band's, and give no value. Atoms' shares and charges, lengths and harmonic wavenumbers are r²SCAN's. A free energy adds the ideal gas and three modes for each atom that comes or goes, and no other change in the film's vibrations or edges. To see whether the glass itself had relaxed, each full shell's form was undone, with any missing O put back in the best of up to 25 holes. A form one hop away wasn't, and may include such a gain. It's the end of one of the lowest few hops, and others may end lower. In, Ga and Zn count as bonded to O within 2.65, 2.35 and 2.5 Å, and to H within 2.45, 2.2 and 2.25. A bond to O is broken or made if it passes that by 0.15 Å on both sides. Coordinates are in Å from the O, the vacant site, the H or the middle of two H.", "film's_making": "The film is modelled by 7 cubic, periodic and stoichiometric cells of 162 atoms, with no surface and no hydrogen of their own. A learned potential cooled each from a melt, at 10 K/ps from 1,900 to 700 K, at no pressure. 5 more of this film's cells were dropped for beginning to crystallise. r²SCAN relaxed the cells to zero pressure, though a cube keeps a shear stress of about 1 GPa, and aged them: it put a vacancy (neutral, and +2) or a proton at each O, or a hydride beside each metal atom, relaxed, undid that and relaxed again, and kept any form that was over 0.04 eV lower with no O–O or metal–metal bond. A wider search can still find lower ones. A sputtered or ALD film isn't made so, and its structure may differ.", "known_errors": "At 34 sites r²SCAN's search was repeated with twice the effort and another seed. Of their 60 forms, 49 kept their energy within 0.05 eV. Seven came out lower, by up to 0.4 eV (about 30% of r²SCAN's gap), and four higher, by up to 0.75. Forms in five compositions were relaxed again in cells eight times as large, in r²SCAN at the lower cutoff and with no new search. Some bare vacancies then gave their electrons to the band, and fell by 0.4 to 1.5 eV (30% of r²SCAN's gap or more), so the small cell can hold forms that a film wouldn't. They were all three neutral ones whose filled level lay within 0.3 eV of the conduction edge, three of 13 from there to 0.7, and seven of nine at +1 within 0.6, but none of 13 deeper forms. With electrons kept at the defect, 39 levels moved by 0.05 eV (root mean square; 4% of that gap), and 81 formation energies by 0.06, but 20 others, in which more than five atoms move over 0.5 Å, by 0.18 (15%). At the same structures, 16 r²SCAN levels differed in VASP by 0.04 eV, and 40 formation energies by 0.07 (root mean squares; 3 and 5% of the gap). From each method's conduction edge, 29 levels lay on average 0.57 eV higher in r²SCAN than in the RPA with G₀W₀'s edge, and 0.40 higher in HSE06 (19 and 14% of G₀W₀'s gap). DD-PBE0's and HISS's differed from the RPA's by 2 and 5% of it (root mean squares), though their gaps are 17% wider. Those tests were made before the hydroxyl was searched at −1. With about twice the starts its energy stayed within 0.05 eV at 17 of 24 sites, fell at six, by up to 0.3 eV (about 25% of r²SCAN's gap), and rose at one, by 0.4. A site then also starts from the whole cell's other minima, which lowered about one in eight, by a median of 0.3 eV and up to 1.2. Others may be missed by as much. In cells eight times as large, 20 forms with two electrons trapped beside one H were relaxed again too. Five of the nine whose filled level lay over r²SCAN's conduction edge or within 0.3 eV of it gave them to the band, but none of 11 deeper ones. With their electrons kept, their levels moved by 0.05 eV (root mean square; 3% of r²SCAN's gap). With the hydroxyl, 13 r²SCAN levels differed in VASP by 0.02 eV (2% of the gap), and 11 lay on average 0.57 eV over the RPA's, HSE06's 0.36 over, DD-PBE0's 0.04 under and HISS's 0.06 over (19, 12, 1 and 2% of G₀W₀'s gap). The correction for images puts its whole charge at the H, which by a model of two point charges lowers its level by about 0.02 eV.", "lab_check": "We found no measured thermodynamic level or formation energy of this defect in an amorphous film, so those and their trends with composition are unchecked. r²SCAN and HSE06 make H a shallow donor in crystalline ZnO, In₂O₃ and β-Ga₂O₃, as H or muonium is observed to be, while DD-PBE0 and HISS put its (+1/−1) level 0.3 eV under β-Ga₂O₃'s conduction edge. In dense amorphous InGaZnO₄ each method makes the lowest H⁺ stabler than the lowest H⁻ up to the conduction edge, in all eight cells, and in HSE06 no neutral atom was stable at any of 58 sites, as measured carriers and muons imply. A hydroxyl beside two trapped electrons, which was searched after that check, is stabler than the cell's lowest H⁺ at the edge in one of them in DD-PBE0 and HISS, and in none in r²SCAN or HSE06. With no bar set, H⁻'s filled level there (at the 50 or so sites where it stood out from the valence band) was on average 27% shallower in HSE06 than a measured state that grows with H but may be OH's, and 3 to 6% deeper in HISS and DD-PBE0. Five of hydrogen's harmonic wavenumbers in crystalline ZnO and In₂O₃ were 5.3% from measured ones in r²SCAN (root mean square, with the stretches' anharmonicity taken out), which just misses our bar of 5%. HSE06's gap of amorphous InGaZnO₄ is 21% under measured ones, and DD-PBE0's and HISS's are 8 to 9% over.", "cell": {"atoms": "In36 Zn36 O90", "side_Å": 12.79, "film's_density_g/cm³": 6.32}, "site": "cell 5, site 105, an O that was chosen at random, apart from its cell's others", "cell's_gap_eV": {"r²SCAN": 0.99, "HSE06": 2.07, "DD-PBE0": 2.74, "HISS": 2.95, "HSE06, relaxed": 2.12}, "calculated_static_permittivity_in_the_correction": 14.6, "charges": [{"charge": "+1", "starting_structures": "54, of which 7 went to another place or bonding", "hydrogen_is": "a hydroxyl", "hydrogen": [{"nearest_O_Å": 1.004, "next_O_Å": 1.69, "between_those_O_Å": 2.68, "nearest_O's_metals": "Zn at 1.98 Å (4 O), In at 2.15 Å (5 O), Zn at 2.20 Å (4 O)", "Bader_charge_e": 0.63}], "from_the_chosen_site_Å": 1.33, "film's_change": {"furthest_move": "O by 0.86 Å", "move_over_0.5_Å": "1 O and 1 In", "bonds_broken": "1 In–O", "bonds_made": "1 In–O"}, "atoms_within_3.5_Å_xyz": "H 0.00 0.00 0.00; O -0.65 0.68 0.34; O 1.11 -1.23 -0.32; Zn -2.29 0.53 -0.76; Zn 2.52 -0.03 0.12; In -1.14 -0.06 2.30; Zn -0.03 2.73 0.87; Zn 1.18 -2.31 1.26; O 0.15 -1.59 2.65; O -2.65 -1.26 -1.29; O 0.11 1.91 2.68; O 2.82 1.39 1.38; In 1.49 -2.11 -2.28", "H's_wavenumbers_cm⁻¹": [2958, 1101, 1062], "formation_energy_eV": {"r²SCAN": -1.26, "HSE06": -1.12, "DD-PBE0": -0.82, "HISS": -0.78, "HSE06, relaxed": -1.08}, "of_which_the_images'_correction_in_r²SCAN_eV": 0.1, "to_add_for_a_free_energy_eV": {"for its H, against 0.05 bar of H₂": {"100 °C": 0.44}}}, {"charge": "0", "searched_without": "any start from the hydroxyl beside trapped electrons, which with one electron may be a form too, and the lowest", "starting_structures": "2, of which 1 gave electrons to the conduction band", "hydrogen_is": "H on metal", "hydrogen": [{"nearest_O_Å": 2.413, "its_metals": "Zn at 1.76 Å (4 O), Zn at 1.85 Å (4 O)", "Bader_charge_e": -0.17}], "from_the_chosen_site_Å": 2.57, "film's_change": {"furthest_move": "Zn by 0.15 Å"}, "formation_energy_eV": {"r²SCAN": 1.87, "HSE06": 2.23, "DD-PBE0": 2.23, "HISS": 2.37, "HSE06, relaxed": 2.2}}, {"charge": "−1", "searched_as": "H⁻ on metal", "starting_structures": "45, of which 6 went to another place or bonding and 4 gave electrons to the conduction band", "hydrogen_is": "H on metal", "hydrogen": [{"nearest_O_Å": 2.449, "its_metals": "Zn at 1.64 Å (3 O), Zn at 1.65 Å (3 O)", "Bader_charge_e": -0.39}], "from_the_chosen_site_Å": 2.59, "film's_change": {"furthest_move": "Zn by 0.69 Å", "move_over_0.5_Å": "2 Zn, 2 In and 1 O", "bonds_broken": "1 In–O and 1 Zn–O", "bonds_made": "1 Zn–O"}, "atoms_within_3.5_Å_xyz": "H 0.00 0.00 0.00; Zn -1.23 -0.42 0.99; Zn -0.57 1.26 -0.91; O 0.96 0.83 -2.09; O -0.49 0.10 2.68; O -2.57 1.02 0.67; O -1.47 -1.46 -2.24; O -2.31 -2.04 0.80; O 1.57 -2.23 1.66; O -0.38 3.23 -0.54; In 3.01 0.39 -1.37; O 2.34 -1.63 -1.76; O -2.02 1.75 -2.25; Zn 0.30 1.83 2.96", "H's_wavenumbers_cm⁻¹": [1591, 1245, 419], "highest_filled_Kohn–Sham_level_with_over_8%_on_H,_where_near_or_over_the_valence_edge_eV": {"r²SCAN": -0.65, "HSE06": -1.62, "DD-PBE0": -2.28, "HISS": -2.42, "HSE06, relaxed": -1.61}, "formation_energy_eV": {"r²SCAN": 1.56, "HSE06": 1.51, "DD-PBE0": 1.21, "HISS": 1.26, "HSE06, relaxed": 1.48}, "of_which_the_images'_correction_in_r²SCAN_eV": 0.09, "to_add_for_a_free_energy_eV": {"for its H, against 0.05 bar of H₂": {"100 °C": 0.31}}}, {"charge": "−1", "searched_as": "a hydroxyl beside two trapped electrons", "starting_structures": "101, of which 61 gave electrons to the conduction band, 5 went to another place or bonding and 1 trapped their charge elsewhere in the film, but the structure given came from the searches for H⁻ and its hops", "hydrogen_is": "a hydroxyl", "hydrogen": [{"nearest_O_Å": 0.974, "next_O_Å": 2.02, "between_those_O_Å": 2.97, "nearest_O's_metals": "Zn at 2.04 Å (4 O), Zn at 2.11 Å (5 O), Zn at 2.14 Å (4 O)", "Bader_charge_e": 0.59}], "trapped_electrons": {"of_the_highest_filled_level": "In with 3 O has 22% (and gains 0.69 e), Zn with 4 O has 13% (and gains 0.23 e)", "closest_of_those_metals": "In–Zn at 2.63 Å, against 3.12 in the perfect film"}, "from_the_chosen_site_Å": 1.72, "film's_change": {"furthest_move": "O by 1.48 Å", "move_over_0.5_Å": "1 O", "bonds_broken": "1 In–O", "bonds_made": "1 Zn–O"}, "atoms_within_3.5_Å_xyz": "H 0.00 0.00 0.00; O -0.56 0.80 -0.04; O 0.75 -1.84 0.36; Zn 2.15 -0.70 0.89; Zn -2.47 -0.08 0.35; Zn -0.41 2.16 1.46; Zn -1.29 1.63 -1.83; O 2.78 0.57 -0.66; O 2.46 0.75 2.12; O 0.09 1.18 -3.12; In 1.16 -2.75 -1.52; Zn 2.59 2.08 0.58; O 1.05 3.17 0.44; In -1.76 -0.68 2.80; O -2.98 1.43 -0.80", "H's_wavenumbers_cm⁻¹": [3557, 893, 690], "trapped_electrons'_Kohn–Sham_level_eV": {"r²SCAN": 0.29, "HSE06": -0.1, "DD-PBE0": -0.71, "HISS": -0.45, "HSE06, relaxed": -0.37}, "formation_energy_eV": {"r²SCAN": 0.48, "HSE06": 0.38, "DD-PBE0": 0.1, "HISS": 0.28, "HSE06, relaxed": 0.32}, "of_which_the_images'_correction_in_r²SCAN_eV": 0.07, "relaxed_at_+1,_in_r²SCAN_at_the_lower_cutoff": {"over_the_form_given_at_+1_eV": 0.02, "film's_furthest_atom_from_its_first_place_Å": 0.31}}], "level_(+1/−1)_from_the_conduction_edge_eV": {"r²SCAN": 0.87, "HSE06": 0.75, "DD-PBE0": 0.46, "HISS": 0.53, "HSE06, relaxed": 0.7}, "that_level_with_each_form_at_−1_eV": {"searched as H⁻ on metal": {"r²SCAN": 1.41, "HSE06": 1.32, "DD-PBE0": 1.01, "HISS": 1.02, "HSE06, relaxed": 1.28}, "searched as a hydroxyl beside two trapped electrons": {"r²SCAN": 0.87, "HSE06": 0.75, "DD-PBE0": 0.46, "HISS": 0.53, "HSE06, relaxed": 0.7}}, "stable_charge_at_the_conduction_edge,_before_any_hop": {"r²SCAN": "+1", "HSE06": "+1", "DD-PBE0": "+1", "HISS": "+1", "HSE06, relaxed": "+1"}, "those_methods_agree_on_it": true, "notes": ["In the second form at −1, in r²SCAN and HSE06, the highest filled level lies over the conduction edge or within 0.3 eV of it, so in a larger cell the band may take its electrons."], "note_on_the_runs": "A run of rough relaxations has up to four, with the time of all and the steps of the longest.", "run_times": ["rough r²SCAN relaxations of a search, in our DFT code, 32 runs (162 to 163 atoms): 44 to 503 s each on 8 vCPUs (AMD EPYC, Intel Xeon).", "relaxations with a learned potential, and not DFT, 2 runs (163 atoms): 7 to 10 s each on one shared H100.", "r²SCAN relaxation and single point, in our DFT code, 4 runs (163 atoms): 143 to 566 s each on 8 vCPUs (AMD EPYC, Intel Xeon).", "single points in HSE06, DD-PBE0, HISS, with the search for lower states, in our DFT code, 4 runs (162 to 163 atoms): 38 to 72 s each on one H200.", "HSE06 relaxation and single point, in our DFT code, 4 runs (162 to 163 atoms): 19 to 35 s each on one H200.", "r²SCAN force constants by finite differences, in our DFT code, 3 runs (163 atoms): 295 to 593 s each on 8 vCPUs (Intel Xeon).", "the molecule H₂ in each method, in our DFT code (2 atoms): 56 s on one H200.", "rough r²SCAN relaxations of a search, in our DFT code, 28 runs (162 to 163 atoms): 121 to 2,196 s each on 4 vCPUs (AMD EPYC, Intel Xeon).", "single points in HSE06, DD-PBE0, HISS, with the search for lower states, in our DFT code (163 atoms): 41 s on one H100.", "HSE06 relaxation and single point, in our DFT code (163 atoms): 33 s on one H100.", "r²SCAN relaxation and single point, in our DFT code (162 atoms): 14 s on one H200.", "single points in r²SCAN, HSE06, DD-PBE0, HISS, with the search for lower states, in our DFT code (162 atoms): 119 s on one H200.", "single points in HSE06, with the search for lower states, in our DFT code (162 atoms): 34 s on one H200."]}